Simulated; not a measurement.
{"stack_from_the_bottom_up": "Mo(110) | Al(111)", "subject": "The electrical resistance and the adhesion of a clean, sharp join of two conductors, as at the floor of a via in a chip's wiring.", "series": ["Sharp joins with Mo(110) (what changes is the other conductor, and with it the match of the lattices)", "Sharp joins with Al(111) (what changes is the other conductor, and with it the match of the lattices)"], "method": {"structure": "Plane-wave PAW r²SCAN in our DFT code, at 0 K, with a smooth cutoff centred on 450 eV and no spin–orbit coupling. The slab has 130 atoms and 91 Å², with vacuum beyond it and a dipole correction. Its crystals share one plane lattice, at which each bulk was relaxed along the normal. Each lead's outer planes keep that bulk's spacing, and the upper ones move as one block. The rest was relaxed with 10 k-points in the plane and 0.2 eV of Gaussian smearing, without spin.", "search": "The learned potentials PET-MAD-XS and PET-MAD proposed forms, in 360 relaxations and short anneals. Those varied each crystal's translation and twin, and the number of each lead's atoms at its face (by whole formula units), which come from or go to its bulk. 2 of 2 independent searches ended within 0.01 J/m² of PET-MAD's lowest. r²SCAN relaxed 5 forms, and the lowest that kept both leads' crystals whole is given. The faces, their terminations and orientation, and the repeat were chosen, and not searched. The interfaces were kept sharp, so mixing and reaction weren't tried.", "resistance": "Landauer transmission at zero bias between two semi-infinite perfect crystals, from plane-wave PAW DFT in our DFT code, in r²SCAN, PBEsol and LAK (the meta-GGA of Lebeda, Aschebrock and Kümmel), all on one structure. The junction's potential comes from a slab of 260 atoms, with about 15 Å or more of each crystal, k-points that span 38 Å or more, a Gaussian smearing of 0.1 eV and no search for lower electronic states. Each crystal's potential comes from a bulk run of its own. The plane waves fade out smoothly around 450 eV in r²SCAN, 300 eV in PBEsol and 570 eV in LAK. The conductance per area, G, is averaged over the electrons' energies at 300 K, with the atoms at rest, and is summed over 58 inequivalent k-points in r²SCAN, on a fixed mesh of 14×8. With G₁ and G₂ the perfect crystals' ballistic conductances, the specific resistance is 1/G − (1/G₁ + 1/G₂)/2, a formula that takes the arriving electrons' directions to be randomised. 1 fΩ m² is 10⁻¹⁵ Ω m².", "adhesion": "The work of adhesion parts two materials. A bare lead is left with a perfect, pure face, for which any atoms come from or go to its bulk. Each half keeps the stack's plane lattice, and was shaken and relaxed by r²SCAN, with no search for reconstructions. The energies are single points with 18 k-points and 0.15 eV of smearing, extrapolated to none, each with a search for lower electronic states, which tries other magnetic orders in r²SCAN only. PBEsol and RPBE use r²SCAN's structures, scaled evenly to their own mean volume of the two leads."}, "checks_and_errors": {"resistance": "This method missed its lab check. On sharp joins of 27 pairs of elemental metals, the main method differed from the resistances measured in cold, mostly sputtered multilayers by a factor of 1.8 on average, with 16 too high, and several off by over threefold. A magnet counted by a quarter of the sum of its two spins' resistances. Without the 4 pairs that mix most in those samples the mean factor was 1.6. Where two pairs' measurements differ by over 75%, it ordered them rightly 83% of the time. Through a layer of h-BN it was many orders of magnitude under the one measurement, whose transferred sheet may not have been in clean contact. We found no usable measurement for a conducting liner, a residue or a compound's join. As a second code, SIESTA with TBtrans repeated 88 of our smaller junctions in PBEsol, on the same structures and by the same formula. Of those, 53 had a liner or residue, and 81 were drawn at random. It gave no result on 2 more. It hadn't finished 2 more. Our DFT code's whole resistance differed from SIESTA's by a median 1.9%, and by at most 17%.", "adhesion": "Works of adhesion missed our lab check, on 12 similar pairs, nearly all with Cu. Clean cells at 0 K differed from the measurements, most of which were made hot, by 99% of their size on average (10 too high).", "our_tests_of_these_stacks": "In 12 stacks, longer leads with refined k-points moved the resistance by under 4%, but by 9% through graphene. In eight, denser k-points moved the work by under 1%. Relaxing 4 Å more of each lead moved the work by up to 3%, and the resistance by up to 4% in six joins and by 5, 9 and 21% through three crystalline films. In 12 joins drawn at random, a search of twice the effort from another seed found a form over 0.01 J/m² lower once, by 0.02 J/m². Another orientation can change both values far more.", "limits": "A real join is often rough, mixed or contaminated. A small repeat has no widely spaced misfit dislocations, and fixes the crystals' orientation and strain."}, "layers_in_r²SCAN": {"lower Mo": {"crystal": "bcc", "surface_cells": 13, "principal_strains_in_the_plane_percent": [0.9, -1.6], "strain_along_the_normal_percent": 0.2}, "upper Al": {"crystal": "fcc", "surface_cells": 13, "principal_strains_in_the_plane_percent": [1.7, -0.9], "strain_along_the_normal_percent": -0.3, "least_angle_between_its_closest_rows_and_those_of_the_crystal_below_deg": 12}, "atoms_added_to_the_lower_and_the_upper_lead's_perfect_face": [0, 0]}, "resistance": {"by_method": {"r²SCAN": {"specific_resistance_fOhm_m2": 1.26, "conductance_per_fOhm_m2": 0.4877, "perfect_crystal's_ballistic_conductance_per_fOhm_m2": {"lower Mo": 1.15, "upper Al": 1.39}, "percent_of_channels_reflected": {"lower Mo": 57.6, "upper Al": 64.9}, "percent_that_must_reflect_for_want_of_a_channel_at_the_same_wavevector_of_this_cell": {"lower Mo": 4.0, "upper Al": 21.0}, "change_in_the_resistance_on_every_other_k_point_percent": -2.0}, "PBEsol": {"specific_resistance_fOhm_m2": 1.11, "conductance_per_fOhm_m2": 0.5349, "perfect_crystal's_ballistic_conductance_per_fOhm_m2": {"lower Mo": 1.2, "upper Al": 1.47}, "percent_of_channels_reflected": {"lower Mo": 55.4, "upper Al": 63.5}, "percent_that_must_reflect_for_want_of_a_channel_at_the_same_wavevector_of_this_cell": {"lower Mo": 3.0, "upper Al": 21.0}, "change_in_the_resistance_on_every_other_k_point_percent": -1.5}, "LAK": {"specific_resistance_fOhm_m2": 1.37, "conductance_per_fOhm_m2": 0.4584, "perfect_crystal's_ballistic_conductance_per_fOhm_m2": {"lower Mo": 1.11, "upper Al": 1.37}, "percent_of_channels_reflected": {"lower Mo": 58.8, "upper Al": 66.5}, "percent_that_must_reflect_for_want_of_a_channel_at_the_same_wavevector_of_this_cell": {"lower Mo": 3.0, "upper Al": 21.0}, "change_in_the_resistance_on_every_other_k_point_percent": -2.1}}, "range_across_methods_as_percent_of_their_mean": 20.5, "what_it_adds_to_a_via_of_10_by_10_nm_in_r²SCAN_ohm": 12.6, "specific_resistance_if_the_join_scattered_every_electron_at_random_from_r²SCAN's_leads_fOhm_m2": 0.794}, "adhesion": {"lower Mo | upper Al": {"work_of_adhesion_J_m2": {"r²SCAN": 3.89, "PBEsol": 4.0, "RPBE": 3.32}, "work_functions_of_the_parted_faces_in_r²SCAN_eV": {"lower half": 4.55, "upper half": 4.14}}}, "with_copper_for_comparison": {"Cu(111) | Mo(110)": {"specific_resistance_fOhm_m2": {"r²SCAN": 1.46, "PBEsol": 1.39, "LAK": 1.53}, "work_of_adhesion_J_m2": {"r²SCAN": 3.58, "PBEsol": 3.82, "RPBE": 2.85}}, "Cu(111) | Al(111)": {"specific_resistance_fOhm_m2": {"r²SCAN": 0.381, "PBEsol": 0.328, "LAK": 0.408}, "work_of_adhesion_J_m2": {"r²SCAN": 2.55, "PBEsol": 2.68, "RPBE": 1.96}}}, "bonds_and_charges_in_r²SCAN": {"lower Mo | upper Al": {"spacing_of_the_two_first_layers_A": 2.16, "their_ranges_of_heights_A": [0.09, 0.08], "pairs_of_the_two_materials": {"Mo-Al": {"shortest_A": 2.61, "within_3.19_A": {"per_nm2": 49.7, "mean_A": 2.83}}}, "atoms_at_the_interface": {"lower Mo": {"Mo": {"atoms": 13}}, "upper Al": {"Al": {"atoms": 13}}}}, "the leads' deeper relaxed planes": {"lower Mo": {"Mo": {"atoms": 26}}, "upper Al": {"Al": {"atoms": 26}}}}, "structure": {"about": "The relaxed slab. Its first 26 atoms and its next 26 are perfect crystal, which the lower and the upper lead continue.", "cell_A": [[7.5956, 0.0, 0.0], [-2.6208, 11.9219, 0.0], [0.0, 0.0, 34.0]], "atoms_A": [["Mo", 5.036, 3.668, 8.733], ["Mo", 5.016, 6.419, 8.733], ["Mo", 4.995, 9.171, 8.733], ["Mo", 0.0, 0.0, 8.733], ["Mo", -0.021, 2.751, 8.733], ["Mo", -0.041, 5.502, 8.733], ["Mo", -0.062, 8.254, 8.733], ["Mo", -0.082, 11.005, 8.733], ["Mo", 2.518, 1.834, 8.733], ["Mo", 2.498, 4.585, 8.733], ["Mo", 2.477, 7.337, 8.733], ["Mo", 2.457, 10.088, 8.733], ["Mo", 5.057, 0.917, 8.733], ["Mo", 6.295, 4.585, 6.5], ["Mo", -1.321, 7.337, 6.5], ["Mo", -1.341, 10.088, 6.5], ["Mo", 1.259, 0.917, 6.5], ["Mo", 1.239, 3.668, 6.5], ["Mo", 1.218, 6.419, 6.5], ["Mo", 1.197, 9.171, 6.5], ["Mo", 3.798, 0.0, 6.5], ["Mo", 3.777, 2.751, 6.5], ["Mo", 3.757, 5.502, 6.5], ["Mo", 3.736, 8.254, 6.5], ["Mo", 3.716, 11.005, 6.5], ["Mo", 6.316, 1.834, 6.5], ["Al", 3.759, 1.077, 24.58], ["Al", 6.479, 1.994, 24.58], ["Al", 1.603, 2.911, 24.58], ["Al", 4.323, 3.828, 24.58], ["Al", -0.553, 4.745, 24.58], ["Al", 2.167, 5.662, 24.58], ["Al", 4.886, 6.579, 24.58], ["Al", 0.011, 7.496, 24.58], ["Al", 2.73, 8.414, 24.58], ["Al", 5.45, 9.331, 24.58], ["Al", 0.574, 10.248, 24.58], ["Al", 3.294, 11.165, 24.58], ["Al", 1.039, 0.16, 24.58], ["Al", 0.042, 11.781, 26.879], ["Al", 5.383, 0.776, 26.879], ["Al", 0.507, 1.693, 26.879], ["Al", 3.227, 2.61, 26.879], ["Al", 5.947, 3.527, 26.879], ["Al", 1.071, 4.444, 26.879], ["Al", 3.791, 5.361, 26.879], ["Al", -1.085, 6.278, 26.879], ["Al", 1.635, 7.196, 26.879], ["Al", 4.354, 8.113, 26.879], ["Al", -0.521, 9.03, 26.879], ["Al", 2.198, 9.947, 26.879], ["Al", 4.918, 10.864, 26.879], ["Mo", 1.243, 0.91, 15.37], ["Mo", 1.221, 3.652, 15.406], ["Mo", 1.222, 6.407, 15.428], ["Mo", 1.204, 9.16, 15.417], ["Mo", 1.163, 11.906, 15.408], ["Mo", 3.756, 2.73, 15.443], ["Mo", 3.758, 5.493, 15.46], ["Mo", 3.757, 8.26, 15.432], ["Mo", 3.722, 11.013, 15.387], ["Mo", 6.305, 1.835, 15.389], ["Mo", 6.289, 4.585, 15.405], ["Mo", -1.31, 7.344, 15.398], ["Mo", -1.338, 10.094, 15.371], ["Mo", 2.516, 1.835, 13.193], ["Mo", 2.497, 4.584, 13.21], ["Mo", 2.481, 7.331, 13.21], ["Mo", 2.455, 10.082, 13.193], ["Mo", 5.047, 0.916, 13.191], ["Mo", 5.026, 3.668, 13.204], ["Mo", 5.011, 6.414, 13.207], ["Mo", 4.991, 9.165, 13.19], ["Mo", 7.587, 0.001, 13.176], ["Mo", -0.028, 2.755, 13.185], ["Mo", -0.042, 5.503, 13.197], ["Mo", -0.057, 8.249, 13.193], ["Mo", -0.08, 11.001, 13.183], ["Mo", 3.775, 2.753, 10.971], ["Mo", 3.755, 5.501, 10.975], ["Mo", 3.736, 8.248, 10.971], ["Mo", 3.714, 11.002, 10.965], ["Mo", 6.313, 1.837, 10.966], ["Mo", 6.292, 4.587, 10.971], ["Mo", -1.323, 7.333, 10.97], ["Mo", -1.343, 10.084, 10.965], ["Mo", 1.257, 0.919, 10.964], ["Mo", 1.237, 3.67, 10.97], ["Mo", 1.217, 6.417, 10.973], ["Mo", 1.197, 9.165, 10.969], ["Mo", 3.796, -0.002, 10.967], ["Al", 0.017, 5.357, 17.582], ["Al", 2.614, 7.196, 17.568], ["Al", 5.15, 6.417, 17.586], ["Al", 0.08, 8.04, 17.583], ["Al", 2.606, 10.002, 17.519], ["Al", 5.184, 9.16, 17.583], ["Al", 0.006, 10.757, 17.566], ["Al", 5.076, 0.877, 17.51], ["Al", -2.562, 11.889, 17.55], ["Al", 2.475, 1.589, 17.584], ["Al", -0.036, 2.679, 17.567], ["Al", 2.504, 4.382, 17.586], ["Al", 5.052, 3.657, 17.56], ["Al", 6.079, 3.482, 20.009], ["Al", 1.129, 4.406, 19.978], ["Al", 3.833, 5.337, 19.879], ["Al", -1.047, 6.257, 19.977], ["Al", 1.598, 7.184, 20.019], ["Al", 4.301, 8.06, 19.931], ["Al", -0.548, 9.044, 19.986], ["Al", 2.173, 9.936, 20.095], ["Al", 4.909, 10.8, 20.009], ["Al", 0.087, 11.809, 20.017], ["Al", 5.467, 0.743, 20.094], ["Al", 0.592, 1.632, 19.982], ["Al", 3.341, 2.622, 19.93], ["Al", 4.885, 2.306, 22.293], ["Al", 0.027, 3.209, 22.303], ["Al", 2.748, 4.124, 22.264], ["Al", 5.445, 5.044, 22.261], ["Al", 0.569, 5.953, 22.293], ["Al", 3.287, 6.858, 22.268], ["Al", -1.613, 7.792, 22.26], ["Al", 1.098, 8.706, 22.305], ["Al", 3.837, 9.61, 22.302], ["Al", -1.045, 10.551, 22.284], ["Al", 1.672, 11.472, 22.317], ["Al", 7.047, 0.458, 22.32], ["Al", 2.17, 1.39, 22.288]]}, "run_times": ["r²SCAN relaxation of a bulk crystal, in our DFT code, 2 runs (1 atoms): 4 s each on 8 vCPUs (AMD EPYC).", "r²SCAN relaxation of the bulk crystals on their common plane lattice, in our DFT code (1 atoms): 39 s on 16 vCPUs (AMD EPYC).", "search for the stack's forms with the learned potentials PET-MAD-XS and PET-MAD, 2 runs (130 atoms): 483 to 575 s each on 16 vCPUs (AMD EPYC).", "r²SCAN relaxation of the stack, in our DFT code, 5 runs (128 to 130 atoms): 232 to 332 s each on 16 vCPUs (AMD EPYC).", "r²SCAN single point of a strained bulk crystal, in our DFT code (1 atoms): 30 s on 16 vCPUs (AMD EPYC).", "r²SCAN single point, in our DFT code, 3 runs (65 to 130 atoms): 10 to 42 s each on one H200.", "r²SCAN relaxation of one of the parted halves, in our DFT code, 2 runs (65 atoms): 9 s each on one H200.", "PBEsol relaxation of a bulk crystal, in our DFT code, 2 runs (1 atoms): 4 to 6 s each on 8 vCPUs (AMD EPYC).", "PBEsol single point, in our DFT code, 3 runs (65 to 130 atoms): 8 to 23 s each on one H200.", "RPBE relaxation of a bulk crystal, in our DFT code, 2 runs (1 atoms): 5 to 6 s each on 8 vCPUs (AMD EPYC).", "RPBE single point, in our DFT code, 3 runs (65 to 130 atoms): 8 to 22 s each on one H200.", "r²SCAN transmission in our DFT code (260 atoms): 97 s on one H200.", "PBEsol transmission in our DFT code (260 atoms): 77 s on one H200.", "LAK transmission in our DFT code (260 atoms): 145 s on one H200."]}